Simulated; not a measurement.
{"formula": "Co5MnSe8", "space_group": "F-43m", "property": "electric field gradients and quadrupole couplings", "method": {"name": "r²SCAN", "program": "dft", "known_error": "In our tests on 74 crystals, none a known magnet or with a U, 83 quadrupole couplings lay typically 10% from the measured ones, but small ones can be far off, and in four salts with nearly degenerate d orbitals Fe's Mössbauer splittings were mostly 1.6 to 3 times too large."}, "notes": ["The gradients are for atoms at rest. Vzz is the tensor's principal value of largest size. A coupling is the size of eQVzz/h, for the isotope's tabulated quadrupole moment Q (Stone, IAEA, INDC(NDS)-0833, 2021). A site's number counts its element's sites in the structure's order.", "The gradients are those of the magnetic state, whose order, uneven filling of the orbitals or slight distortion can give a site a gradient or an asymmetry that the structure's symmetry forbids. Where it makes a site's atoms differ, the largest is given. An NQR line leaves out the hyperfine field of that order, which would split it.", "The remaining notes are on the crystal's structure and ground state.", "r²SCAN's large moments can open a gap in a chalcogenide or pnictide of Fe, Co or Ni that is really a metal, as FeSe is, though a real gap may also be over twice as wide.", "r²SCAN can choose the wrong magnetic order, or give one to a crystal that really has none."], "structure": {"cell": {"a": 10.084}, "sites": [["Co", "4a", 0, 0, 0], ["Co", "16e", 0.6252, 0.6252, 0.6252], ["Mn", "4c", 0.25, 0.25, 0.25], ["Se", "16e", 0.3896, 0.3896, 0.3896], ["Se", "16e", 0.8626, 0.8626, 0.8626]], "relaxed_in": "r²SCAN", "starting_structure": "a calculated one from the Alexandria database"}, "values": {"sites": {"Co1": {"Vzz_1e21_V_per_m2": 0.0}, "Co2": {"Vzz_1e21_V_per_m2": -2.0, "asymmetry": 0.0, "Vzz_axis": "along ⟨111⟩", "isotope": "59Co", "quadrupole_coupling_size_MHz": 20.3, "highest_NQR_line_MHz": 4.35}, "Mn": {"Vzz_1e21_V_per_m2": 0.0}, "Se1": {"Vzz_1e21_V_per_m2": -0.96, "asymmetry": 0.0}, "Se2": {"Vzz_1e21_V_per_m2": 1.6, "asymmetry": 0.0}}}, "ground_state": {"method": "r²SCAN", "program": "dft", "energy_above_hull_meV_per_atom": 18, "magnetic_order": "ferrimagnetic"}, "notes_on_the_results": {"notes": ["By Löwdin's projections, Co2's d orbitals hold 7.81 electrons, and dxy + dx²−y² − (dxz + dyz)/2 − dz² is −0.02, with z along the axis of Vzz. These counts move charge from anions to cations, so they compare only between sites with like neighbours, and to about 0.03 electron. A positive imbalance makes Vzz more positive, but uneven p orbitals, which aren't counted, often outweigh it."]}, "run_times": {"this_property": ["r²SCAN single point with electric field gradients (14 atoms, 6×6×6 k-mesh, spin-polarised): 61 s on 4 vCPUs (AMD EPYC).", "r²SCAN single point (14 atoms, 6×6×6 k-mesh, spin-polarised): 77 s on 4 vCPUs (AMD EPYC).", "Together these used 9.2 vCPU-minutes."]}}